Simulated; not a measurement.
{"formula": "SrSiTeO6", "space_group": "P312", "property": "Bader charges", "method": {"name": "r²SCAN, with Bader's analysis of the density", "program": "our DFT code", "known_error": "In our tests on over 100 crystals, our DFT code's and VASP's mean charges of an element differed by 0.01 e in the median, and by about 0.3 e at most, in perchlorates, where our DFT code's match a calculation with all the electrons."}, "notes": ["A Bader charge is not an oxidation state: in a salt it's usually smaller, and in an alloy it also counts how the atoms share the space.", "Our own script averages the atoms' charges, and gives any maximum of the density on a bond between two like atoms of a non-metal or metalloid to those atoms.", "The values leave out spin–orbit coupling.", "The remaining notes are on the crystal's structure and ground state.", "The gap in r²SCAN is typically 20 to 30% too narrow, by our tests."], "values": {"mean_charges_e": {"Sr": 1.72, "Si": 3.31, "Te": 3.43, "O": -1.41}, "mean_basin_volumes_Å3": {"Sr": 17.5, "Si": 2.6, "Te": 8.6, "O": 14.5}}, "structure": {"cell": {"a": 4.952, "c": 5.44}, "sites": [["Sr", "1a", 0, 0, 0], ["Si", "1d", "1/3", "2/3", 0.5], ["Te", "1f", "2/3", "1/3", 0.5], ["O", "6l", 0.0187, 0.3912, 0.6915]], "relaxed_in": "r²SCAN", "starting_structure": "a calculated one, made by putting other elements into a structure from the Materials Project or the Crystallography Open Database and relaxing it with the learned potential PET-OMat"}, "ground_state": {"method": "r²SCAN", "program": "our DFT code", "energy_above_hull_meV_per_atom": 9, "magnetic_order": "none"}, "run_times": {"this_property": ["Our DFT code, r²SCAN single point with Bader charges (9 atoms, 448 k-points): 20 s on 4 vCPUs (AMD EPYC)."]}}